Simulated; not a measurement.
{"series": "CCHCHCCCHO* + O* → CCHCHCCCO* + OH*, on the clean faces of conductors", "what_changes": "the face", "about": "These values are gathered from the members' own records, and the series may have further members that aren't given here. A pair of members is compared in the methods that have both. The methods disagree on it if two put it in opposite orders, each by more than any stated margin, and it's otherwise too close to tell if one is within that margin. Signs are counted likewise. A percentage is null where the mean size is within the margin. Agreement between methods doesn't show that they're right.", "quantities": [{"quantity": "the reaction's energy, in eV", "methods_and_checks": ["Plane-wave PAW DFT. rev-vdW-DF2 made the structures and vibrations, from starts that learned potentials proposed, and r²SCAN+rVV10, optB88-vdW and RPBE are single points on those structures. optB88-vdW is close kin to rev-vdW-DF2, so their agreement shows little, and RPBE has no dispersion, so it binds large fragments too weakly. A star marks what is adsorbed. Each fragment is alone in its cell on a clean face, where a film that grows is crowded and rough. Energies are electronic, with no zero-point energy unless they say so. Against 9 binding energies of H, O and small molecules on Ru, Rh and Ir, derived from measurements, the mean absolute error was 0.33 eV (29% of the mean size) in rev-vdW-DF2, 0.49 (43%) in r²SCAN+rVV10, 0.33 (29%) in optB88-vdW and 0.29 (25%) in RPBE. In rev-vdW-DF2, all of them were too strong. RPBE's error is mostly that of NH₃ and two alkanes, which it binds too weakly or not at all. In rev-vdW-DF2, 7 differences between them of over 0.2 eV (0.61 on average) were 25% off, and 100% had the right sign. So rev-vdW-DF2 missed our pass mark (0.2 eV and 25%, with differences under 50% off and 85% right in sign). Trends between faces are barely tested. No measured case had a halogen, a precursor or a large ligand, or was on Mo or a compound."], "members": [{"member": "Ir(211)", "rev-vdW-DF2": 0.15, "r²SCAN+rVV10": 0.09, "optB88-vdW": 0.2, "RPBE": -0.04}, {"member": "Mo(111)", "rev-vdW-DF2": 0.35, "r²SCAN+rVV10": 0.29, "optB88-vdW": 0.4, "RPBE": 0.08}, {"member": "Rh(211)", "rev-vdW-DF2": -0.07, "r²SCAN+rVV10": -0.21, "optB88-vdW": 0.02, "RPBE": 0.01}], "agreement": {"margin": 0.05, "all methods but RPBE": {"on_each_member's_sign": {"agree": 2, "disagree": 0, "too_close_to_tell": 1}, "on_each_pair's_order": {"agree": 3, "disagree": 0}}, "all methods": {"on_each_member's_sign": {"agree": 1, "disagree": 0, "too_close_to_tell": 2}, "on_each_pair's_order": {"agree": 2, "disagree": 0, "too_close_to_tell": 1}}, "r²SCAN+rVV10 against rev-vdW-DF2": {"on_each_member's_sign": {"agree": 3, "disagree": 0}, "on_each_pair's_order": {"agree": 3, "disagree": 0}, "mean_difference": -0.0867, "mean_absolute_difference_as_percent_of_the_mean_size": 45.6, "mean_absolute_difference_in_changes_between_members_as_percent_of_their_mean_size": 19.0}, "optB88-vdW against rev-vdW-DF2": {"on_each_member's_sign": {"agree": 2, "disagree": 0, "too_close_to_tell": 1}, "on_each_pair's_order": {"agree": 3, "disagree": 0}, "mean_difference": 0.0633, "mean_absolute_difference_as_percent_of_the_mean_size": 33.3, "mean_absolute_difference_in_changes_between_members_as_percent_of_their_mean_size": 9.5}, "RPBE against rev-vdW-DF2": {"on_each_member's_sign": {"agree": 1, "disagree": 0, "too_close_to_tell": 2}, "on_each_pair's_order": {"agree": 2, "disagree": 0, "too_close_to_tell": 1}, "mean_difference": -0.127, "mean_absolute_difference_as_percent_of_the_mean_size": 94.7, "mean_absolute_difference_in_changes_between_members_as_percent_of_their_mean_size": 83.3}}}, {"quantity": "the barrier, as the rise from the reactants to the highest of them, the top and the products, in eV", "methods_and_checks": ["Plane-wave PAW DFT. rev-vdW-DF2 made the structures and vibrations, from starts that learned potentials proposed, and r²SCAN+rVV10, optB88-vdW and RPBE are single points on those structures. optB88-vdW is close kin to rev-vdW-DF2, so their agreement shows little, and RPBE has no dispersion, so it binds large fragments too weakly. A star marks what is adsorbed. Each fragment is alone in its cell on a clean face, where a film that grows is crowded and rough. Energies are electronic, with no zero-point energy unless they say so. Against 15 barriers of small molecules on Ru, Rh, Ir and NiAl, derived from measurements (three are those of functionals that match molecular beams, one of them RPBE), the mean absolute error was 0.41 eV (46% of the mean size) in rev-vdW-DF2, 0.50 (55%) in r²SCAN+rVV10, 0.35 (39%) in optB88-vdW and 0.16 (18%) in RPBE. On average rev-vdW-DF2 put the 7 from the gas 0.56 eV (77%) too low, the 5 splittings on the surface 0.29 eV (31%) too low and the 3 recombinations 0.28 eV (22%) too high. In rev-vdW-DF2, 29 differences between them of over 0.2 eV (0.87 on average) were 58% off, and 86% had the right sign. So rev-vdW-DF2 missed our pass mark (0.2 eV and 25%, with differences under 50% off and 85% right in sign). RPBE met it. Trends between faces are barely tested. No measured case had a halogen, a precursor or a large ligand, or was on Mo or a silicide."], "members": [{"member": "Ir(211)", "rev-vdW-DF2": 1.66, "r²SCAN+rVV10": 1.75, "optB88-vdW": 1.69, "RPBE": 1.74}, {"member": "Mo(111)", "rev-vdW-DF2": 1.35, "r²SCAN+rVV10": 1.39, "optB88-vdW": 1.43, "RPBE": 1.18}, {"member": "Rh(211)", "rev-vdW-DF2": 1.36, "r²SCAN+rVV10": 1.43, "optB88-vdW": 1.37, "RPBE": 1.47}], "agreement": {"margin": 0.05, "all methods but RPBE": {"on_each_member's_sign": {"agree": 3, "disagree": 0}, "on_each_pair's_order": {"agree": 2, "disagree": 0, "too_close_to_tell": 1}}, "all methods": {"on_each_member's_sign": {"agree": 3, "disagree": 0}, "on_each_pair's_order": {"agree": 2, "disagree": 1}}, "r²SCAN+rVV10 against rev-vdW-DF2": {"on_each_member's_sign": {"agree": 3, "disagree": 0}, "on_each_pair's_order": {"agree": 2, "disagree": 0, "too_close_to_tell": 1}, "mean_difference": 0.0667, "mean_absolute_difference_as_percent_of_the_mean_size": 4.6, "mean_absolute_difference_in_changes_between_members_as_percent_of_their_mean_size": 16.1}, "optB88-vdW against rev-vdW-DF2": {"on_each_member's_sign": {"agree": 3, "disagree": 0}, "on_each_pair's_order": {"agree": 2, "disagree": 0, "too_close_to_tell": 1}, "mean_difference": 0.04, "mean_absolute_difference_as_percent_of_the_mean_size": 2.7, "mean_absolute_difference_in_changes_between_members_as_percent_of_their_mean_size": 22.6}, "RPBE against rev-vdW-DF2": {"on_each_member's_sign": {"agree": 3, "disagree": 0}, "on_each_pair's_order": {"agree": 2, "disagree": 0, "too_close_to_tell": 1}, "mean_difference": 0.00667, "mean_absolute_difference_as_percent_of_the_mean_size": 8.2, "mean_absolute_difference_in_changes_between_members_as_percent_of_their_mean_size": 90.3}}}]}